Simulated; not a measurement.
{"formula": "Ca2Sb", "space_group": "I4/mmm", "property": "Bader charges", "method": {"name": "r²SCAN+rVV10, with Bader's analysis of the density", "program": "our DFT code", "known_error": "In our tests on over 100 crystals, our DFT code's and VASP's mean charges of an element differed by 0.01 e in the median, and by about 0.3 e at most, in perchlorates, where our DFT code's match a calculation with all the electrons."}, "notes": ["Sites are numbered by element in the order of the structure's list, and are given only where an element's atoms differ by 0.05 e or more.", "A Bader charge is not an oxidation state: in a salt it's usually smaller, and in an alloy it also counts how the atoms share the space.", "Our own script averages the atoms' charges, and gives any maximum of the density on a bond between two like atoms of a non-metal or metalloid to those atoms.", "The values leave out spin–orbit coupling.", "The remaining notes are on the crystal's structure and ground state.", "The ground state's two gaps alone don't show whether spin–orbit coupling has inverted the bands."], "caution": "The crystal's structure or ground state is in some doubt; see the notes after the results.", "structure": {"cell": {"a": 4.742, "c": 16.643}, "sites": [["Ca", "4c", 0, 0.5, 0], ["Ca", "4e", 0, 0, 0.1751], ["Sb", "4e", 0, 0, 0.3644]], "relaxed_in": "r²SCAN+rVV10", "starting_structure": "a calculated one from the Materials Project"}, "values": {"mean_charges_e": {"Ca": 1.29, "Sb": -2.16}, "charges_of_unlike_sites_e": {"Ca1": 1.2, "Ca2": 1.38}, "mean_basin_volumes_Å3": {"Ca": 16.6, "Sb": 55.0}, "electrons_outside_the_atoms_per_formula_unit": 0.42}, "ground_state": {"method": "r²SCAN+rVV10", "program": "our DFT code", "energy_above_hull_meV_per_atom": 0, "magnetic_order": "none"}, "notes_on_the_results": {"notes": ["The density has maxima away from the nuclei, whose 0.42 electrons per formula unit belong to no atom.", "The basins leave out 6% of the cell, where the density is under 0.001 electrons per bohr³ or belongs to no atom.", "The remaining notes are on the crystal's structure and ground state.", "In r²SCAN+rVV10, a gap as narrow as this crystal's is often half the real one, or less."]}, "run_times": {"this_property": ["Our DFT code, r²SCAN+rVV10 single point with Bader charges (6 atoms, 243 k-points): 9 s on 4 vCPUs (AMD EPYC)."]}}